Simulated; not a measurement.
{"formula": "Fe2SeS3", "space_group": "Pm", "property": "lattice thermal conductivity", "of": {"temperature_K": 300}, "method": {"name": "the phonons' Boltzmann equation with three-phonon, four-phonon and isotope scattering, and wave-like tunnelling between branches, on forces from r²SCAN", "program": "The DFT code, phono3py 4.13 and FourPhonon 1.3, with our own scripts for the force constants", "known_error": "In our test of r²SCAN near 300 K on 44 crystals that are bonded in three dimensions, it lay typically 13% above single crystals' measured values and 50% above polycrystals', and one in ten was off by a factor of 2."}, "notes": ["Se and S are ordered here on sites with like surroundings, over which a real sample may mix them at random. The conductivity is the ordered model's. Scattering by disorder is left out, so the disordered alloy's may be several times lower, above all where it mixes unlike masses.", "The conductivity is a mean over directions, for the perfect lattice as it is at 0 K, whether or not that survives to this temperature.", "The force constants were fitted to the forces in 244 randomly displaced supercells, with Born charges found by perturbation theory with r²SCAN.", "The strongest bonds set the cubic forces' share, which says little of a loosely held atom.", "The carriers' medians are weighted by the heat that each mode carries, and that of the free path needn't be the product of the other two. These medians follow whichever modes still carry the heat, so more scattering can raise them.", "Branches are counted from the lowest at each wavevector.", "The phonons' mesh has 2,431 wavevectors, and a listed mode's share of the heat is that of all its equivalent wavevectors together. The modes nearest Γ also stand for the longer waves that the mesh misses, so their shares, and those of the lowest frequencies, depend on the mesh.", "The grains' walls are taken to scatter every phonon. The values by axis within one grain include tunnelling.", "An element's sites are numbered in the order in which the structure lists them.", "Wavevectors q are in the reciprocal axes of the conventional cell."], "structure": {"cell": {"a": 4.528, "b": 3.431, "c": 5.496, "beta": 90.92}, "sites": [["Fe", "1a", 0, 0, 0], ["Fe", "1b", 0.4854, 0.5, 0.5123], ["Se", "1a", 0.7895, 0, 0.382], ["S", "1a", 0.2037, 0, 0.6358], ["S", "1b", 0.2919, 0.5, 0.1292], ["S", "1b", 0.7, 0.5, 0.8816]], "relaxed_in": "r²SCAN", "starting_structure": "a calculated one from the Open Quantum Materials Database"}, "values": {"conductivity_W_per_m_K": 28, "conductivity_by_axis_W_per_m_K": {"a": 24, "b": 38, "c": 23}, "principal_conductivities_W_per_m_K": [23, 24, 38], "isotopically_pure_conductivity_W_per_m_K": 31, "conductivity_in_100_nm_grains_W_per_m_K": 17, "conductivity_by_axis_within_one_100_nm_grain_W_per_m_K": {"a": 14, "b": 24, "c": 14}, "frequency_below_which_heat_is_carried_in_100_nm_grains_cm-1": {"50%": 155, "90%": 272}, "percent_of_heat_by_the_lowest_three_branches_in_100_nm_grains": 68, "lattice_thermal_diffusivity_mm2_per_s": 11, "isochoric_heat_capacity_MJ_per_m3_K": 2.46, "heat_carriers": {"median_free_path_nm": 54, "median_speed_km_per_s": 3.9, "median_lifetime_ps": 13, "percent_of_heat_capacity_that_carries_half_the_heat": 3.3}, "frequency_below_which_heat_is_carried_cm-1": {"50%": 131, "90%": 248}, "percent_of_heat_by_frequency_cm-1": {"0 to 50": 11, "50 to 100": 23, "100 to 150": 26, "150 to 200": 20, "200 to 250": 10, "250 to 300": 5, "over 300": 4}, "percent_of_heat_by_branch": {"1": 28, "2": 25, "3": 25, "4": 7, "5": 4, "6": 3, "7 to 18": 8}, "modes_that_carry_the_most_heat": [{"branch": 3, "at": "q = (0, 1/17, 0)", "equivalent_wavevectors": 2, "frequency_cm-1": 41, "speed_km_per_s": 7.0, "lifetime_ps": 97, "percent_of_heat": 1.3}, {"branch": 3, "at": "q = (1/13, 0, 0)", "equivalent_wavevectors": 2, "frequency_cm-1": 41, "speed_km_per_s": 7.2, "lifetime_ps": 93, "percent_of_heat": 1.3}, {"branch": 3, "at": "q = (0, 1/17, 1/11)", "equivalent_wavevectors": 4, "frequency_cm-1": 56, "speed_km_per_s": 7.1, "lifetime_ps": 52, "percent_of_heat": 1.2}, {"branch": 1, "at": "q = (1/13, 1/17, 0)", "equivalent_wavevectors": 4, "frequency_cm-1": 33, "speed_km_per_s": 4.1, "lifetime_ps": 130, "percent_of_heat": 1.0}, {"branch": 1, "at": "q = (0, 0, 1/11)", "equivalent_wavevectors": 2, "frequency_cm-1": 23, "speed_km_per_s": 4.1, "lifetime_ps": 200, "percent_of_heat": 0.9}, {"branch": 3, "at": "q = (0, 0, 1/11)", "equivalent_wavevectors": 2, "frequency_cm-1": 45, "speed_km_per_s": 8.1, "lifetime_ps": 51, "percent_of_heat": 0.9}, {"branch": 1, "at": "q = (0, 1/17, 0)", "equivalent_wavevectors": 2, "frequency_cm-1": 24, "speed_km_per_s": 4.2, "lifetime_ps": 170, "percent_of_heat": 0.8}, {"branch": 3, "at": "q = (1/13, 1/17, 0)", "equivalent_wavevectors": 4, "frequency_cm-1": 61, "speed_km_per_s": 7.5, "lifetime_ps": 24, "percent_of_heat": 0.6}], "heat_capacity_weighted_anharmonic_linewidth_percent_of_frequency": 0.23, "cubic_forces_at_classical_thermal_displacements_percent_of_harmonic": 10, "four_phonon_percent_of_heat_carrying_phonons_scattering": 5, "tunnelling_percent_of_conductivity": 0}, "ground_state": {"method": "r²SCAN", "program": "dft", "energy_above_hull_meV_per_atom": 31, "magnetic_order": "none"}, "notes_on_the_results": {"notes": ["The direction of the lowest principal value lies 39° from the normal to a and b.", "The conductivity would be 6% higher without four-phonon scattering, and 2% lower in the relaxation-time approximation.", "Our own correction for the longest sound waves, which phono3py's mesh samples poorly, gives 6% of the conductivity.", "By the fitted force constants, the lowest optical mode at Γ is 185 cm⁻¹, moving the atoms mostly along b, with 57% of its kinetic energy on Fe (42% on Fe1 and 14% on Fe2), 30% on Se and 14% on S; and the lowest mode of the waves that double the cell, at q = (0, 0, 1/2), is 112 cm⁻¹, moving the atoms mostly along b, with 53% of its kinetic energy on Se, 34% on Fe (33% on Fe2) and 13% on S (10% on S1). A mode can be low because its atoms are heavy, so these shares needn't show which atom is held most loosely.", "A separate calculation of its harmonic spectrum, by frozen waves, found no imaginary mode at its own wavevectors.", "The remaining notes are on the crystal's structure and ground state.", "At its size, the gap in r²SCAN is typically 20 to 40% too narrow, by our tests, and can be under half the real one."]}, "run_times": {"this_property": ["Drawing of randomly displaced supercells: 2 s on 4 vCPUs (AMD EPYC).", "r²SCAN single point, 244 runs: from 8 s (18 atoms, 18 k-points) to 29 s (30 atoms, 18 k-points) on 4 vCPUs (AMD EPYC), summing to 70 min.", "r²SCAN single point, 4 runs (30 atoms): from 9 s (24 k-points) to 18 s (50 k-points) on 16 vCPUs (AMD EPYC), summing to 58 s.", "r²SCAN DFPT permittivity and Born charges with their ground state (6 atoms, 240 k-points, further k-points of its own for the field's response): 16 s on 16 vCPUs (AMD EPYC).", "phono3py and FourPhonon, phonon Boltzmann transport with three-phonon scattering and randomly sampled four-phonon processes, after a fit of force constants to given forces (6 atoms, 2,431 three-phonon q-points): 7.9 min on 16 vCPUs (AMD EPYC).", "Together these used 7.1 vCPU-hours."]}}